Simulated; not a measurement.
{"formula": "ZnVO(PO4)", "space_group": "C2/c", "property": "relaxed structure and formation energy", "method": {"name": "r²SCAN+U (U = 1 eV on V)", "program": "dft", "known_error": "On oxides and halides with a U in our tests, it missed measured formation enthalpies by 0.03 eV per atom and volumes by 1% on average. Its competing phases and elements may have used any of our builds. Put on one zero, their energies agreed within 0.13 meV per atom in nine of ten, but about one magnetic run in fifty ended in another state."}, "notes": ["A learned potential took the relaxation's first steps, and DFT finished it. No distortion of lower symmetry was looked for, except any that an order of spins or orbitals brings, so the crystal may be unstable against one.", "The hull is built from a list of measured and predicted phases of these elements, in the same method. Most of those were relaxed by a learned potential and then loosely by DFT, which in a few left the potential's cell as it was.", "The energies of the metals with a U, and of O₂, F₂ and Cl₂, each have a shift that is fitted to measured formation enthalpies.", "A label such as O1 counts that element's sites, in the structure's order.", "The formation energy is relative to hcp Zn, V's fitted energy, black P (measured enthalpies usually start from red P or else from white P, which lies higher) and O₂'s fitted energy.", "The relaxed crystal is itself among the listed phases, one from the Materials Project.", "Its gap is called direct or indirect in the zone of the magnetic cell, which is twice as large as the crystal's primitive cell and folds its bands.", "In our tests on oxides, the gap in r²SCAN with a U missed measured ones by 0.5 eV on average, and was about as often too wide as too narrow.", "r²SCAN+U can choose the wrong magnetic order, or give one to a crystal that really has none."], "caution": "Some of these results are doubtful; see the notes after them.", "structure": {"cell": {"a": 7.268, "b": 8.1, "c": 7.074, "beta": 118.06}, "sites": [["Zn", "4e", 0, 0.3139, 0.25], ["V", "4a", 0, 0, 0], ["P", "4e", 0, 0.6428, 0.25], ["O", "4e", 0, 0.0865, 0.25], ["O", "8f", 0.0209, 0.2521, 0.5819], ["O", "8f", 0.1831, 0.4841, 0.8541]], "relaxed_in": "r²SCAN+U (U = 1 eV on V)", "before_relaxation": {"source": "a calculated one from the Materials Project", "space_group": "C2/c", "cell": {"a": 7.374, "b": 8.188, "c": 7.205, "beta": 117.95}, "sites": [["Zn", "4e", 0, 0.3145, 0.25], ["V", "4a", 0, 0, 0], ["P", "4e", 0, 0.6435, 0.25], ["O", "4e", 0, 0.0873, 0.25], ["O", "8f", 0.0229, 0.2518, 0.5847], ["O", "8f", 0.1821, 0.4831, 0.8552]]}}, "values": {"formation_energy_eV_per_atom": -2.359, "energy_above_hull_meV_per_atom": 24, "band_gap_eV": 1.23, "gap_is_direct": false, "least_direct_gap_eV": 1.37, "density_g_per_cm3": 4.11, "volume_Å3_per_atom": 11.49, "magnetic_order": "antiferromagnetic", "kind_of_order_is_decided_in_this_method": true, "net_moment_μB_per_formula_unit": 0.0, "dimensions_of_bonding": 3, "is_polar": false, "nearest_neighbours_Å": {"P–O": 1.53, "Zn–O": 1.84, "V–O": 1.9}, "neighbours": {"Zn": "5 O (1 at 1.84, 2 at 2.02 and 2 at 2.33 Å)", "V": "6 O (2 at 1.90, 2 at 2.04 and 2 at 2.11 Å) [VO₆ octahedron, uneven bonds, angles 82 to 98°]", "P": "4 O (2 at 1.53 and 2 at 1.56 Å)", "O1": "1 Zn at 1.84 Å and 2 V at 1.90 Å", "O2": "1 P at 1.53 Å, 1 V at 2.11 Å and 1 Zn at 2.33 Å", "O3": "1 P at 1.56 Å, 1 Zn at 2.02 Å and 1 V at 2.04 Å"}, "shortest_distances_of_other_pairs_Å": {"Zn–V": 3.1, "V–V": 3.54, "Zn–Zn": 3.83}, "lowest_mixture_of_other_formulas": [{"formula": "Zn3V4(PO4)6", "space_group": "P-1", "share_of_atoms": 0.578, "formation_energy_eV_per_atom": -2.454, "structure_is_from": "the Materials Project"}, {"formula": "ZnV2O4", "space_group": "I4_1/a", "share_of_atoms": 0.219, "formation_energy_eV_per_atom": -2.34, "structure_is_from": "the Materials Project"}, {"formula": "Zn3(PO4)2", "space_group": "C2/c", "share_of_atoms": 0.203, "formation_energy_eV_per_atom": -2.224, "structure_is_from": "the Materials Project"}], "energy_above_that_mixture_meV_per_atom": 24}, "notes_on_the_results": {"notes": ["Through its 5 O, Zn shares edges with 2 V and 1 P, and corners with 2 V and 2 P. Through its 6 O, V shares edges with 2 Zn, and corners with 2 Zn, 2 V (V–O–V 137°) and 4 P. Through its 4 O, P shares an edge with 1 Zn, and corners with 2 Zn and 4 V.", "Another structure of this formula, one from the Materials Project in space group P-1, is level with the crystal, and has nearly the same volume.", "Occupations of the d shells' natural orbitals, out of 1 for each spin, with U = 1 eV on V: V, majority 0.99, 0.98, 0.29, 0.17 × 2 and minority 0.23, 0.16, 0.12, 0.06, 0.05.", "The electrons with a U may settle in several states, and this is the lowest that a search found in this cell."]}, "run_times": {"relaxation_and_ground_state": ["The learned potential PET-OMat, first guess at the structure, which DFT may not use (16 atoms): 11 s on 4 vCPUs (AMD EPYC).", "r²SCAN+U single point, 9 runs: from 10 s (16 atoms, 63 k-points, light settings) to 17 s (16 atoms, 72 k-points, spin-polarised, light settings) on 4 vCPUs (AMD EPYC), summing to 2.2 min.", "r²SCAN+U single point, 10 runs (spin-polarised): from 9 s (16 atoms, 63 k-points, light settings) to 20 s (32 atoms, 120 k-points) on 16 vCPUs (AMD EPYC), summing to 2.2 min.", "r²SCAN+U search for the lowest filling of the orbitals, 2 runs (spin-polarised, light settings): 20 s (32 atoms, 8 k-points) and 37 s (16 atoms, 18 k-points) on 4 vCPUs (AMD EPYC).", "r²SCAN+U relaxation (16 atoms, 45 k-points, spin-polarised, 6 steps): 9 s on 16 vCPUs (AMD EPYC).", "r²SCAN+U single point with band energies, 2 runs (32 atoms, 120 k-points, spin-polarised): 32 s (bands at 31 k-points) and 39 s (bands at 76 k-points) on 16 vCPUs (AMD EPYC).", "Together these used 70 vCPU-minutes."]}}